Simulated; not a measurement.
{"step": "Al(Me-amd)I* → Al(Me-amd)* + I*", "abbreviations": {"Me-amd": "N,N'-dimethylacetamidinate, C4H9N2"}, "face": "θ-CuAl₂(101)", "about": "Part of a network of reactions for the thermal atomic layer deposition of CuAl2 on itself. The slab was cut from the crystal at rev-vdW-DF2's lattice (a = 6.044, c = 4.870 Å), and is 6.3 Å thick, with its lowest 42% of atoms held and Al and Cu outermost. In rev-vdW-DF2 its surface energy is 20% above that of the lowest face that was tried, (001), at chemical potentials midway between those of the film's equilibria with its two neighbouring solids. In rev-vdW-DF2's tests of this slab with Cl, CO and an adatom, a finer k-mesh than the energies' moved an energy of adsorption by up to 0.03 eV (2.5%), a wider cell (where the site was the same) by 0.01 eV (1.1%), and more held layers by 0.11 eV (10.4%), where the percentages are of those energies' mean size. By rev-vdW-DF2's static energies this ending would take up more Al even at the film's Al-poor limit, so a lone fragment here binds to a face that would probably be partly covered. The film is taken to be this form of the crystal, though it may grow in another, or be amorphous.", "method": "Plane-wave PAW DFT in our DFT code. rev-vdW-DF2 made the structures and vibrations, from starts that learned potentials proposed, and r²SCAN+rVV10, optB88-vdW and RPBE are single points on those structures. optB88-vdW is close kin to rev-vdW-DF2, so their agreement shows little, and RPBE has no dispersion, so it binds large fragments too weakly. A star marks what is adsorbed. Each fragment is alone in its cell on a clean face, where a film that grows is crowded and rough. Energies are electronic, with no zero-point energy unless they say so. The slab is Al48Cu24, with its lowest 30 atoms held, in a cell of 1.41 nm² by 25 Å, with a dipole correction. Its k-mesh is 2×2 shifted for structures and 3×3 shifted for energies, which are extrapolated from a Gaussian smearing of 0.2 eV. Each energy had a search for lower electronic states. rev-vdW-DF2's also tested for a magnet, and the other methods have spin only where it found one. Wavenumbers are with the slab held still, so by the reduced mass the stretch of a bond to one of its atoms is too low, by up to about half where that atom is much the lighter. Reactants and products are each at their lowest found, and apart, from runs that aren't among those timed here. Atoms count as bonded within 1.22 times the sum of their covalent radii plus 0.1 Å, and hollows of different stacking aren't told apart.", "search": "The learned potential PET-MAD began 18 scans and 40 guesses with the bonds half made, and refined the lowest, which it also tried at 24 other places. Another learned potential climbed from 32 copies of the lowest tops. DFT tried 3 of the lowest paths, and a lower one may exist. Moves between sites and conformers are taken to be faster than the step. One calculator jumped between all these structures, which is the likely cause of any warning on its trajectory's energy.", "known_errors": ["Against 15 barriers of small molecules on Ru, Rh, Ir and NiAl, derived from measurements (three are those of functionals that match molecular beams, one of them RPBE), the mean absolute error was 0.41 eV (46% of the mean size) in rev-vdW-DF2, 0.50 (55%) in r²SCAN+rVV10, 0.35 (39%) in optB88-vdW and 0.16 (18%) in RPBE. On average rev-vdW-DF2 put the 7 from the gas 0.56 eV (77%) too low, the 5 splittings on the surface 0.29 eV (31%) too low and the 3 recombinations 0.28 eV (22%) too high. In rev-vdW-DF2, 29 differences between them of over 0.2 eV (0.87 on average) were 58% off, and 86% had the right sign. So rev-vdW-DF2 missed our pass mark (0.2 eV and 25%, with differences under 50% off and 85% right in sign). RPBE met it. Trends between faces are barely tested. No measured case had a halogen, a precursor or a large ligand, or was on Mo or a silicide.", "In all 26 whole reactions that were checked against tabulated enthalpies (of metal halides, carbonyls and RuO₄), all four methods put the way from the gaseous precursor to the film too far uphill, by a mean 1.6 to 1.9 eV a molecule (47% to 57% of the mean size). Their spread doesn't show this error, and how it's shared among the steps is unknown.", "A random 162 steps were searched again on PET-MAD alone, about three times as hard and from another seed. In rev-vdW-DF2 its top was over 0.1 eV lower (about 14% of a typical barrier) in 24, and that much higher in 11. Only 10 of the lower ones were converged saddles that lead to the products, and those were at most 0.5 eV lower.", "As a test of the program alone, VASP made r²SCAN+rVV10 single points on the same structures for 1099 steps of smaller fragments without spin. Its barriers differed from our DFT code's by a mean 0.004 eV (0.6% of their mean size), and by at most 0.03."], "outcome": "The top is a saddle that was converged on DFT's forces, with a negative curvature along its mode. DFT relaxations from its two sides gave the structures before and after it. Those could stop at 0.05 eV/Å, so either may be a shelf and no true minimum.", "top_above_the_reactants_eV": {"rev-vdW-DF2": 0.22, "r²SCAN+rVV10": 0.21, "optB88-vdW": 0.25, "RPBE": -0.14, "range": "0.39 eV, 190% of their mean size (0.04 eV without RPBE)"}, "reaction_energy_eV": {"rev-vdW-DF2": -0.1, "r²SCAN+rVV10": -0.24, "optB88-vdW": 0.01, "RPBE": -0.13, "range": "0.25 eV, 208% of their mean size (0.25 eV without RPBE)", "signs": "too near zero to tell"}, "rates": {"about": "By transition-state theory, at kT/h over the highest in free energy of the top and the two sides, with no tunnelling, diffusion or count of equivalent paths. Where two fragments meet, a constant is per site, and is to be multiplied by both coverages. The adsorbate's atoms vibrate harmonically on a rigid slab, with imaginary modes and those under 50 cm⁻¹ raised to that, which understates the entropy of what is loosely bound.", "°C": [200, 300, 400], "forward": {"rev-vdW-DF2_zero_point_change_to_the_top_eV": -0.02, "rev-vdW-DF2_prefactor_over_the_top_at_300_°C_per_s": "5.5e+13", "log10_rate_constant_per_s": {"rev-vdW-DF2": [11.5, 11.9, 12.2], "r²SCAN+rVV10": [11.7, 12.1, 12.4], "optB88-vdW": [11.2, 11.7, 12.1], "RPBE": [13.0, 13.1, 13.1], "range": [1.8, 1.4, 1.0], "range_without_RPBE": [0.5, 0.4, 0.3]}}, "backward": {"rev-vdW-DF2_zero_point_change_to_the_top_eV": -0.03, "rev-vdW-DF2_prefactor_over_the_top_at_300_°C_per_s": "1.5e+14", "log10_rate_constant_per_s": {"rev-vdW-DF2": [11.0, 11.6, 12.1], "r²SCAN+rVV10": [9.7, 10.6, 11.1], "optB88-vdW": [11.9, 12.4, 12.7], "RPBE": [12.2, 12.5, 12.7], "range": [2.5, 1.9, 1.6], "range_without_RPBE": [2.2, 1.8, 1.6]}}}, "in_rev-vdW-DF2": {"apart": {"Al(Me-amd)I*": "Al to 1 Al and 1 Cu; N to 1 Al", "Al(Me-amd)*": "Al to 5 Al and 1 Cu; N to 1 Al", "I*": "I to 1 Al and 1 Cu"}, "along_the_path": {"before": {"eV_against_the_top_on_the_structures_mesh": -0.1, "parting_Al1–I17_Å": 2.73, "bonded": "Al to 1 Al and 1 Cu; I to 1 Al"}, "top": {"eV_against_the_top_on_the_structures_mesh": 0.0, "parting_Al1–I17_Å": 3.3, "bonded": "Al to 2 Al and 1 Cu; I to 1 Al"}, "after": {"eV_against_the_top_on_the_structures_mesh": -0.12, "parting_Al1–I17_Å": 4.18, "bonded": "Al to 1 Al and 1 Cu; I to 1 Al and 1 Cu"}}, "at_the_top": {"bonds_to_the_slab_Å": {"Al1–Cu(s)": [2.27], "Al1–Al(s)": [3.01, 3.15], "I17–Al(s)": [2.65]}, "own_bonds_Å": {"Al1–N6": 1.91, "C2–N6": 1.45, "Al1–C7": 2.33, "N6–C7": 1.34, "C7–C8": 1.49, "Al1–N12": 1.91, "C7–N12": 1.34, "N12–C13": 1.44}, "bader_charge_e": 0.35, "bader_charges_e": {"Al1": 1.88, "C2": 0.36, "N6": -1.38, "C7": 0.98, "C8": 0.02, "N12": -1.38, "C13": 0.37, "I17": -0.69}, "work_function_eV": {"clean": 4.6, "with_it": 3.38}, "d_band_centre_of_the_bonded_atoms_when_clean_eV": -3.3, "largest_move_of_a_slab_atom_Å": 0.15, "wavenumbers_cm-1": "42i 18 20 27 34 42 68 71 88 101 108 127 140 182 202 250 273 329 511 556 587 591 800 933 1010 1066 1087 1106 1128 1141 1263 1348 1385 1403 1422 1424 1441 1444 1446 1448 1494 1508 2902 2910 2950 2954 2959 3005 3007 3011 3062", "structure_Å": "Al1 0.00 0.00 1.82; C2 1.56 2.11 3.65; H3 2.30 1.80 4.40; H4 2.11 2.43 2.75; H5 1.01 2.99 4.03; N6 0.67 1.03 3.28; C7 -0.23 0.45 4.09; C8 -0.44 0.77 5.53; H9 -1.47 1.13 5.69; H10 -0.33 -0.15 6.13; H11 0.27 1.52 5.89; N12 -0.95 -0.46 3.41; C13 -1.96 -1.31 3.98; H14 -2.43 -1.89 3.17; H15 -2.75 -0.74 4.49; H16 -1.53 -2.03 4.70; I17 2.00 -2.56 2.40; Cu(s) -0.21 -0.29 -0.42; Al(s) -1.60 1.76 -0.02; Al(s) 1.40 -2.04 -0.13"}}, "notes": ["In RPBE the top lies below the reactants or the products, so the barrier is only the rise to the higher of those."], "run_times": ["a search for a fragment's poses with the learned potential PET-MAD (89 atoms): 619 s on 16 vCPUs (AMD EPYC).", "a search for a step's saddles with the learned potential PET-MAD (89 atoms): 666 s on 16 vCPUs (AMD EPYC).", "rev-vdW-DF2 search for a saddle and its ends in our DFT code, with the learned potential PET-MAD choosing the steps, 2 runs (89 atoms): 596 to 673 s each on 16 vCPUs (Intel Xeon).", "rev-vdW-DF2 relaxation of a slab in our DFT code (72 atoms): 53 s on 16 vCPUs (Intel Xeon).", "rev-vdW-DF2 single point on a slab in our DFT code, with a search for lower electronic states, 3 runs (72 to 89 atoms): 18 to 323 s each on 16 vCPUs (AMD EPYC, Intel Xeon).", "r²SCAN+rVV10 single point on a slab in our DFT code, with a search for lower electronic states, 2 runs (72 to 89 atoms): 322 to 533 s each on 16 vCPUs (Intel Xeon).", "optB88-vdW single point on a slab in our DFT code, with a search for lower electronic states, 2 runs (72 to 89 atoms): 32 to 55 s each on 16 vCPUs (AMD EPYC, Intel Xeon).", "RPBE single point on a slab in our DFT code, with a search for lower electronic states, 2 runs (72 to 89 atoms): 27 to 53 s each on 16 vCPUs (AMD EPYC).", "searches for saddles and their ends with a learned potential, and not DFT (89 atoms): 32 s on one shared H100.", "rev-vdW-DF2 force constants of an adsorbate by finite differences in our DFT code, 3 runs (89 atoms): 555 to 703 s each on 16 vCPUs (AMD EPYC, Intel Xeon)."]}